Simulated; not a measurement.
{"formula": "RbGe3As3", "space_group": "Pnma", "property": "point defect", "of": {"defect": "Ge vacancy", "site": ["Ge", "4c", 0.4117, 0.25, 0.7446]}, "method": {"name": "HSE06 supercell at one k-point, with the atoms held where r²SCAN+rVV10 left them after a search in PBEsol, and corrected for its size", "program": "VASP 6.6.1, with our DFT code for the band gap and the permittivities, and pydefect 0.10.1 for the correction"}, "notes": ["Charges from +2 to −2 were calculated, in a supercell of 84 atoms whose images lie 10.0 Å apart. There, at one mean-value k-point, away from Γ, VASP relaxed 19 defect structures with PBEsol, and then, with r²SCAN+rVV10, the best at each charge that the defect held. A relaxation stops, often at its first step in the second functional, once it is predicted to gain under 4 meV more in the first or 8 meV in the second, and that gain is counted. One that runs out of steps may have up to 50 meV left. The size correction (after Kumagai and Oba) uses a static permittivity of 9.3 to 14.5 by axis. Of three sites it is on the one that is lowest at a charge of 0, by 0.19 and 0.52 eV in PBEsol. Its other charges were started only there, and on another site its levels may differ."], "caution": "Some of these results are doubtful; see the notes after them.", "structure": {"cell": {"a": 9.999, "b": 3.823, "c": 19.118}, "sites": [["Rb", "4c", 0.2265, 0.25, 0.0424], ["Ge", "4c", 0.0181, 0.25, 0.6336], ["Ge", "4c", 0.311, 0.25, 0.342], ["Ge", "4c", 0.4117, 0.25, 0.7446], ["As", "4c", 0.0409, 0.25, 0.8663], ["As", "4c", 0.1156, 0.25, 0.4164], ["As", "4c", 0.2406, 0.25, 0.2209]], "relaxed_in": "r²SCAN+rVV10", "starting_structure": "a calculated one from the Materials Project"}, "values": {"host_band_gap_eV": 1.22, "stable_charges": [2, 0, -1, -2], "further_charges_may_be_stable": true, "transition_levels": [{"charges": "+2/0", "above_valence_band_eV": 0.29, "below_conduction_band_eV": 0.93}, {"charges": "0/-1", "above_valence_band_eV": 0.79, "below_conduction_band_eV": 0.44}, {"charges": "-1/-2", "above_valence_band_eV": 0.84, "below_conduction_band_eV": 0.38}]}, "ground_state": {"method": "r²SCAN+rVV10", "program": "our DFT code", "energy_above_hull_meV_per_atom": 0, "magnetic_order": "none"}, "notes_on_the_results": {"notes": ["VASP then ran HSE06 on five of the defect's structures and on the perfect cell, with the atoms held. Those are the states that were stable in r²SCAN or might become so, and the hybrid hasn't tested any other charge. The valence-band top is the perfect cell's highest level, moved by r²SCAN's step from its k-point to the true top, and the gap of 1.2 eV is HSE06's by our DFT code.", "As the Fermi level rises through the gap, the defect's charge seems to go from +2 to 0, then −1, then −2. (+2/0) lies 0.29 eV above the valence-band top and 0.93 eV below the conduction-band bottom. It takes more than one electron at once, but there the charge +1 lies 0.03 eV higher, so near that a negative U isn't shown. (0/−1) lies 0.79 eV above the valence-band top and 0.44 eV below the conduction-band bottom. (−1/−2) lies 0.84 eV above the valence-band top and 0.38 eV below the conduction-band bottom.", "Counting from the valence-band top, the study from r²SCAN+rVV10's energies, in the same gap, has (+1/0) at 0.16 eV; (0/−1) at 0.63 eV; (−1/−2) at 0.77 eV.", "At a charge of 0, its 3 nearest As (at first 2.48 Å away) move by up to 0.7 Å outwards and 0.9 Å inwards, and its nearest Ge (at first 2.56 Å away) moves about 0.75 Å inwards, and 4 atoms have between them formed 2 As–Ge bonds of 2.61 to 2.67 Å. At a charge of −1, with one unpaired electron and 65% of the atoms' spin on two As and one Ge, its 3 nearest As (at first 2.48 Å away) move by up to 0.4 Å outwards and 0.9 Å inwards, and its nearest Ge (at first 2.56 Å away) moves about 0.65 Å inwards, and one As and one Ge have formed a bond of 2.69 Å. At a charge of −2, its 3 nearest As (at first 2.48 Å away) move by up to 0.2 Å outwards and 0.9 Å inwards, and its nearest Ge (at first 2.56 Å away) moves about 0.65 Å inwards, and one As and one Ge have formed a bond of 2.67 Å. At a charge of +2, one Ge atom nearby moves 2.8 Å, into the empty site (so that the vacancy is then on that atom's site), and then has 4 As at 2.43 to 2.52 Å, and 8 atoms have between them formed 4 As–Ge bonds of 2.43 to 2.81 Å and 1 As–As bond of 2.44 Å.", "That near the valence-band top, and at so high a charge, (+2/0) may not lie in the gap at all, given the error of the correction for the cell's size.", "At a charge of +2 the vacancy has moved from the site that is named to a neighbouring one, which may be of another kind. Only the nearest neighbours are listed, so longer bonds may be left out.", "The study in r²SCAN has these doubts, which the hybrid hasn't tested. Two or more of the vacancy's holes can bond the anions around it in many ways, and the search began from few of those. In our tests on cations' vacancies a wider one lowered some states by over 1 eV, and changed the stable charges of 25 of 38, mostly by adding a positive one low in the gap. So at the charges that hold that many holes the energy may be too high, and a stable charge or a level may be missing or wrong. A separate search, for the crystal's doping limits, found this defect lower, with a formation energy at the valence-band top of 1.96 eV at a charge of −1 and 2.69 eV at −2, though perhaps on another site. So a stable charge or a level may be missing or wrong here.", "The charge −1 is stable by only 0.02 eV, which is within this method's error, so it may not be stable at all.", "The remaining notes are on the crystal's structure and ground state.", "At its size, the gap in r²SCAN+rVV10 is typically 20 to 40% too narrow, by our tests, and can be under half the real one."], "on_the_method": {"known_error": "This sort of defect wasn't checked systematically, but donors' levels deeper than 0.1 eV were 0.3 eV from measured ones on average, and anion vacancies' 0.5 eV."}}, "run_times": {"this_property": ["Our DFT code, r²SCAN single point (28 atoms, 12 k-points): 31 s on 4 vCPUs (Intel Xeon Platinum 8488C).", "Our DFT code, r²SCAN single point (28 atoms, 72 k-points): 12 s on 16 vCPUs (AMD EPYC).", "Our DFT code, r²SCAN single point with band energies, 2 runs (28 atoms): 16 s (32 k-points, bands at 4 k-points) and 25 s (12 k-points, bands at 46 k-points) on 16 vCPUs (AMD EPYC).", "Our DFT code, r²SCAN single point with band energies, 2 runs (28 atoms, 12 k-points): 27 s (bands at 15 k-points) and 34 s (bands at 7 k-points) on 4 vCPUs (Intel Xeon 6975P-C).", "Our DFT code, HSE06 single point with band energies (28 atoms, 18 k-points, bands at 4 k-points): 6.1 min on 32 vCPUs (AMD EPYC).", "Our DFT code, r²SCAN DFPT Γ-point phonons, permittivity and Born charges with their ground state (28 atoms, 32 k-points, 216-point k-mesh for the density and further k-points of its own for the field's response): 5.0 min on 32 vCPUs (AMD EPYC).", "pydefect, finite-size charge corrections, 20 runs: 2 to 5 s each on 4 vCPUs, summing to 55 s.", "Its runs, timed or not, include those on the perfect crystal, and the semilocal search for the defect's structures."]}}